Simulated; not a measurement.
{"formula": "La4PdAu3", "space_group": "Pmm2", "property": "surface energy and work function", "of": {"face": "(0 0 1)", "terminations": ["La, with Au at 0.61 Å beneath it as cut", "La, with Pd at 0.54 Å beneath it as cut"]}, "method": {"name": "r²SCAN on a slab", "program": "dft", "known_error": "In our r²SCAN tests, work functions were 0.2 eV too low on average and up to 0.7 (37 faces of 16 crystals), and five elements' mean surface energies within 21% of measurement; compounds' are untested."}, "notes": ["The surface stress is rough: in our test on one face of a metal, it went from 0.8 to 1.9 N/m with the mesh and the thickness.", "The cut breaks 21.0 La–La (4.03 Å), 5.3 La–Au (3.17 Å) and 5.3 La–Pd (3.11 Å) bonds per nm², for the two new faces together.", "The slab's two sides differ, so its energy and stress are their means, and any pair of numbers is in the order of the terminations.", "The slab is bare and stoichiometric. A learned potential (PET-OMat) chose its cut and starting positions, from which r²SCAN relaxed it, with its middle held. A reconstruction may have been missed, and no other thickness was tried.", "The values leave out spin–orbit coupling."], "structure": {"cell": {"a": 3.987, "b": 4.766, "c": 11.456}, "sites": [["La", "1a", 0, 0, 0], ["La", "1b", 0, 0.5, 0.277], ["La", "1c", 0.5, 0, 0.5118], ["La", "1d", 0.5, 0.5, 0.7757], ["Pd", "1a", 0, 0, 0.7287], ["Au", "1b", 0, 0.5, 0.5563], ["Au", "1c", 0.5, 0, 0.2291], ["Au", "1d", 0.5, 0.5, 0.0528]], "relaxed_in": "r²SCAN", "starting_structure": "a calculated one from the Alexandria database", "slab": {"atoms": 8, "thickness_A": 11.5, "surface_cell": {"a": 3.99, "b": 4.77, "gamma": 90.0}}}, "values": {"mean_surface_energy_J_per_m2": 0.79, "work_function_eV": [2.73, 2.61], "mean_tensile_surface_stress_averaged_over_directions_N_per_m": 1.1, "outer_atoms_move_out_from_slab_middle_A": [{"La": -0.08}, {"La": -0.04}]}, "ground_state": {"method": "r²SCAN", "program": "dft", "energy_above_hull_meV_per_atom": 4, "magnetic_order": "none"}, "notes_on_the_results": {"notes": ["Another cut of this face gives 0.75 J/m², as the mean of its two sides."]}, "run_times": {"this_property": ["The learned potential PET-OMat, first guess at the structure, which DFT may not use (8 atoms): 10 s on 4 vCPUs (AMD EPYC).", "The learned potential PET-OMat, screening and relaxations of candidate slabs, 3 runs (at most 112 atoms): from 22 s (1 face) to 2.5 min (13 faces) on 16 vCPUs, summing to 3.5 min.", "r²SCAN relaxation in a fixed cell, 5 runs (cell with vacuum): from 16 s (8 atoms, 80 k-points, 4 steps) to 4.0 min (48 atoms, 20 k-points, 5 steps) on 16 vCPUs, summing to 7.0 min.", "r²SCAN single point, 2 runs (8 atoms, 168 k-points, cell with vacuum): 48 to 49 s each on 4 vCPUs (AMD EPYC).", "r²SCAN single point, 7 runs: from 24 s (8 atoms, 980 k-points) to 3.5 min (48 atoms, 42 k-points, cell with vacuum) on 16 vCPUs (AMD EPYC), summing to 8.8 min.", "Together these used 5.2 vCPU-hours.", "These runs were for 5 cuts of its faces together."]}}